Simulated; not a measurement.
{"step": "MoO(OH)Br2* → MoOBr2* + OH*", "face": "Mo(111)", "about": "Part of a network of reactions for the thermal atomic layer deposition of Mo on itself. The slab was cut from the crystal at rev-vdW-DF2's lattice (a = 3.149 Å), and is 9.7 Å thick, with its lowest 50% of atoms held. In rev-vdW-DF2 its surface energy is 8% above that of the lowest face that was tried, (110). In rev-vdW-DF2's tests of this slab with Cl, CO and an adatom, a finer k-mesh than the energies' moved an energy of adsorption by up to 0.03 eV (1.5%), a wider cell (where the site was the same) by 0.010 eV (0.6%), and more held layers by 0.06 eV (3.7%), where the percentages are of those energies' mean size.", "method": "Plane-wave PAW DFT in our DFT code. rev-vdW-DF2 made the structures and vibrations, from starts that learned potentials proposed, and r²SCAN+rVV10, optB88-vdW and RPBE are single points on those structures. optB88-vdW is close kin to rev-vdW-DF2, so their agreement shows little, and RPBE has no dispersion, so it binds large fragments too weakly. A star marks what is adsorbed. Each fragment is alone in its cell on a clean face, where a film that grows is crowded and rough. Energies are electronic, with no zero-point energy unless they say so. The slab is Mo84, with its lowest 42 atoms held, in a cell of 1.20 nm² by 25 Å, with a dipole correction. Its k-mesh is 2×2 shifted for structures and 3×3 shifted for energies, which are extrapolated from a Gaussian smearing of 0.2 eV. Each energy had a search for lower electronic states. rev-vdW-DF2's also tested for a magnet, and the other methods have spin only where it found one. Wavenumbers are with the slab held still, so by the reduced mass the stretch of a bond to one of its atoms is too low, by up to about half where that atom is much the lighter. Reactants and products are each at their lowest found, and apart, from runs that aren't among those timed here. Atoms count as bonded within 1.22 times the sum of their covalent radii plus 0.1 Å, and hollows of different stacking aren't told apart.", "search": "The learned potential PET-MAD began 18 scans and 40 guesses with the bonds half made, and refined the lowest, which it also tried at 24 other places. Another learned potential climbed from 32 copies of the lowest tops. DFT tried 2 of the lowest paths, and a lower one may exist. Moves between sites and conformers are taken to be faster than the step. One calculator jumped between all these structures, which is the likely cause of any warning on its trajectory's energy.", "known_errors": ["Against 15 barriers of small molecules on Ru, Rh, Ir and NiAl, derived from measurements (three are those of functionals that match molecular beams, one of them RPBE), the mean absolute error was 0.41 eV (46% of the mean size) in rev-vdW-DF2, 0.50 (55%) in r²SCAN+rVV10, 0.35 (39%) in optB88-vdW and 0.16 (18%) in RPBE. On average rev-vdW-DF2 put the 7 from the gas 0.56 eV (77%) too low, the 5 splittings on the surface 0.29 eV (31%) too low and the 3 recombinations 0.28 eV (22%) too high. In rev-vdW-DF2, 29 differences between them of over 0.2 eV (0.87 on average) were 58% off, and 86% had the right sign. So rev-vdW-DF2 missed our pass mark (0.2 eV and 25%, with differences under 50% off and 85% right in sign). RPBE met it. Trends between faces are barely tested. No measured case had a halogen, a precursor or a large ligand, or was on Mo or a silicide.", "In all 26 whole reactions that were checked against tabulated enthalpies (of metal halides, carbonyls and RuO₄), all four methods put the way from the gaseous precursor to the film too far uphill, by a mean 1.6 to 1.9 eV a molecule (47% to 57% of the mean size). Their spread doesn't show this error, and how it's shared among the steps is unknown.", "A random 162 steps were searched again on PET-MAD alone, about three times as hard and from another seed. In rev-vdW-DF2 its top was over 0.1 eV lower (about 14% of a typical barrier) in 24, and that much higher in 11. Only 10 of the lower ones were converged saddles that lead to the products, and those were at most 0.5 eV lower.", "As a test of the program alone, VASP made r²SCAN+rVV10 single points on the same structures for 1099 steps of smaller fragments without spin. Its barriers differed from our DFT code's by a mean 0.004 eV (0.6% of their mean size), and by at most 0.03."], "outcome": "The top is a saddle that was converged on DFT's forces, with a negative curvature along its mode. DFT relaxations from its two sides gave the structures before and after it. Those could stop at 0.05 eV/Å, so either may be a shelf and no true minimum.", "top_above_the_reactants_eV": {"rev-vdW-DF2": 0.29, "r²SCAN+rVV10": 0.35, "optB88-vdW": 0.25, "RPBE": 0.2, "range": "0.15 eV, 55% of their mean size (0.10 eV without RPBE)"}, "reaction_energy_eV": {"rev-vdW-DF2": -0.27, "r²SCAN+rVV10": -0.24, "optB88-vdW": -0.33, "RPBE": -0.58, "range": "0.34 eV, 96% of their mean size (0.09 eV without RPBE)", "signs": "agree"}, "rates": {"about": "By transition-state theory, at kT/h over the highest in free energy of the top and the two sides, with no tunnelling, diffusion or count of equivalent paths. Where two fragments meet, a constant is per site, and is to be multiplied by both coverages. The adsorbate's atoms vibrate harmonically on a rigid slab, with imaginary modes and those under 50 cm⁻¹ raised to that, which understates the entropy of what is loosely bound.", "°C": [200, 300, 400], "forward": {"rev-vdW-DF2_zero_point_change_to_the_top_eV": -0.02, "rev-vdW-DF2_prefactor_over_the_top_at_300_°C_per_s": "5.0e+12", "log10_rate_constant_per_s": {"rev-vdW-DF2": [9.8, 10.3, 10.7], "r²SCAN+rVV10": [9.2, 9.9, 10.3], "optB88-vdW": [10.2, 10.7, 11.0], "RPBE": [10.7, 11.1, 11.4], "range": [1.5, 1.2, 1.1], "range_without_RPBE": [1.0, 0.8, 0.7]}}, "backward": {"rev-vdW-DF2_zero_point_change_to_the_top_eV": -0.02, "rev-vdW-DF2_prefactor_over_the_top_at_300_°C_per_s": "2.7e+12", "log10_rate_constant_per_s": {"rev-vdW-DF2": [6.6, 7.7, 8.4], "r²SCAN+rVV10": [6.3, 7.4, 8.2], "optB88-vdW": [6.4, 7.4, 8.2], "RPBE": [4.3, 5.7, 6.8], "range": [2.3, 2.0, 1.6], "range_without_RPBE": [0.3, 0.3, 0.2]}}}, "in_rev-vdW-DF2": {"apart": {"MoO(OH)Br2*": "Mo to 7 Mo; Br to 2 Mo (×2); O to 2 Mo; O to 1 Mo", "MoOBr2*": "Mo to 7 Mo; Br to 1 Mo (×2); O to 2 Mo", "OH*": "O to 2 Mo"}, "along_the_path": {"before": {"eV_against_the_top_on_the_structures_mesh": -0.04, "parting_Mo1–O4_Å": 2.31, "bonded": "Mo to 7 Mo; Br to 2 Mo; Br to 1 Mo; O to 2 Mo (×2)"}, "top": {"eV_against_the_top_on_the_structures_mesh": 0.0, "parting_Mo1–O4_Å": 2.72, "bonded": "Mo to 7 Mo; Br to 2 Mo; Br to 1 Mo; O to 2 Mo (×2)"}, "after": {"eV_against_the_top_on_the_structures_mesh": -0.06, "parting_Mo1–O4_Å": 3.37, "bonded": "Mo to 7 Mo; Br to 2 Mo; Br to 1 Mo; O to 2 Mo (×2)"}}, "at_the_top": {"bonds_to_the_slab_Å": {"Mo1–Mo(s)": [2.53, 2.63, 2.89, 2.95, 2.97, 3.01, 3.26], "Br2–Mo(s)": [2.65, 2.75], "Br3–Mo(s)": [2.54], "O4–Mo(s)": [2.17, 2.2], "O6–Mo(s)": [2.0, 2.14]}, "own_bonds_Å": {"Mo1–Br2": 2.7, "Mo1–Br3": 2.81, "O4–H5": 0.98, "Mo1–O6": 1.99}, "bader_charge_e": -1.99, "bader_charges_e": {"Mo1": 0.72, "Br2": -0.51, "Br3": -0.49, "O4": -1.18, "H5": 0.53, "O6": -1.06}, "work_function_eV": {"clean": 4.27, "with_it": 4.37}, "d_band_centre_of_the_bonded_atoms_when_clean_eV": -0.17, "largest_move_of_a_slab_atom_Å": 0.23, "wavenumbers_cm-1": "91i 51 63 76 101 122 137 164 174 197 252 288 398 455 504 515 619 3538", "structure_Å": "Mo1 0.00 0.00 1.02; Br2 2.29 1.09 1.96; Br3 -1.06 2.02 2.67; O4 1.60 -2.16 1.43; H5 2.18 -2.75 1.96; O6 -1.87 -0.64 1.24; Mo(s) 0.09 -0.21 -1.50; Mo(s) -2.47 0.28 -0.60; Mo(s) 0.91 -2.68 -0.59; Mo(s) 1.79 1.75 -0.66; Mo(s) -0.82 2.35 0.16; Mo(s) 2.63 -0.78 0.11; Mo(s) -1.67 -2.24 0.06"}}, "run_times": ["a search for a fragment's poses with the learned potential PET-MAD (90 atoms): 918 s on 16 vCPUs (Intel Xeon).", "a search for a step's saddles with the learned potential PET-MAD (90 atoms): 1,197 s on 16 vCPUs (Intel Xeon).", "rev-vdW-DF2 search for a saddle and its ends in our DFT code, with the learned potential PET-MAD choosing the steps (90 atoms): 5,819 s on 16 vCPUs (Intel Xeon).", "rev-vdW-DF2 relaxation of a slab in our DFT code (84 atoms): 71 s on 16 vCPUs (Intel Xeon).", "rev-vdW-DF2 single point on a slab in our DFT code, with a search for lower electronic states, 3 runs (84 to 90 atoms): 55 to 1,639 s each on 16 vCPUs (AMD EPYC, Intel Xeon).", "r²SCAN+rVV10 single point on a slab in our DFT code, with a search for lower electronic states, 2 runs (84 to 90 atoms): 183 to 294 s each on 16 vCPUs (AMD EPYC).", "optB88-vdW single point on a slab in our DFT code, with a search for lower electronic states, 2 runs (84 to 90 atoms): 81 to 159 s each on 16 vCPUs (Intel Xeon).", "RPBE single point on a slab in our DFT code, with a search for lower electronic states, 2 runs (84 to 90 atoms): 63 to 168 s each on 16 vCPUs (AMD EPYC, Intel Xeon).", "searches for saddles and their ends with a learned potential, and not DFT (90 atoms): 62 s on one shared H100.", "rev-vdW-DF2 force constants of an adsorbate by finite differences in our DFT code (90 atoms): 547 s on 16 vCPUs (AMD EPYC)."]}